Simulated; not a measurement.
{"material": "amorphous SiO₂/largely crystalline HfO₂ with an oxide layer of 50% Ag and 50% Sn", "family": "dipole layers between amorphous silica and largely crystalline hafnia", "design": {"dopant": "Ag", "codopant": "Sn", "share": 50}, "added_cations_1e14_per_cm2": {"Ag": 3.63, "Sn": 3.63}, "method": "Learned potentials made this structure. NEP89 quenched the two films, and PET-MAD relaxed them, and then, with every mass set to 25 u, melted the middle of the stack at 5000 K, held it at 3200 K for 4.5 ps, cooled it to 1400 K in 9 ps and then to 100 K, and relaxed it. r²SCAN at 500 eV (PAW, Γ point, dipole correction) then relaxed it for up to 12 steps, towards 0.12 eV/Å. Atoms tagged 0 stayed where the potentials put them, and those tagged 2 moved as one body. The undoped stacks' and crystalline oxides' values were calculated beforehand in the DFT code, with the same PAW files. A threshold shift is the vacuum step of a blank, which is the same stack with a layer of HfO₂, less this stack's.", "check_against_measurements": "This method missed its check: for six elements, differences between mean shifts were 0.32 V off, where 0.25 was allowed and predicting no change gives 0.44. That supports a large change's direction, and not its size. The other quantities are unchecked. No measured shift was compared for Ag. No measured shift was compared for Sn.", "limits": "There is no silicon channel, gate metal or fixed charge, and the layer was put at the interface by hand. The potentials have no explicit long-range electrostatics. PET-MAD's energies favour large dipoles more than r²SCAN's do, so it probably exaggerates differences between layers. The slab's free faces can set its gap. The melt's height is fixed by an assumed volume for each oxide, which the added thickness mostly repeats.", "note": "This is one small glass. Its step scatters from glass to glass by 0.6 to 1.2 V, depending on the layer, so only the mean of many is a prediction. A state's shares are as the DFT code divides it among the atoms, and another division would give other shares.", "zero_of_the_shifts": "The blank only adds HfO₂ to HfO₂, which should shift nothing, yet its vacuum step lies 0.26 ± 0.05 V from that of the stack with no layer, for an unknown cause. So the zero of these shifts is unsure by about that much, and those from the blank were mostly more negative than the measured ones.", "threshold_shift_of_all_cells_V": {"mean": -0.548, "standard_error": 0.089, "cells": 108, "mean_from_the_stack_with_no_layer": -0.274}, "r2SCAN": {"vacuum_step_hafnia_less_silica_eV": -1.085, "slab_gap_eV": 2.261, "highest_filled_state_shares": {"Si": 0.01, "O": 0.41, "Hf": 0.01, "Ag": 0.56, "Sn": 0.0}, "lowest_empty_state_shares": {"Si": 0.05, "O": 0.53, "Hf": 0.02, "Ag": 0.22, "Sn": 0.18}, "threshold_shift_V": -0.847, "largest_force_left_eV_per_angstrom": 0.15, "dopants": {"Ag": {"effective_coordination_number": 3.72, "oxygen_bond_angstrom": 2.363, "share_of_its_oxygens_on_Si": 0.5, "share_of_its_oxygens_on_Hf": 0.64}, "Sn": {"effective_coordination_number": 4.57, "oxygen_bond_angstrom": 1.999, "share_of_its_oxygens_on_Si": 0.72, "share_of_its_oxygens_on_Hf": 0.22}}, "Si_O_Si_bridges": 40, "oxygens_on_one_Si": 16, "O_O_bonds": 0}, "structure_from_the_learned_potentials": {"cell_angstrom": [10.5, 10.5, 29.0], "elements": "Si O O O O Si Si O O O Si O Si O O Si Si O Si Si O O O O O O O Si O O Si O O O O O O O Si O Si Si O O Si O Si O O O O Si O O O O Si O O O Si O O Si O O Si O O Si Si Si O Hf Hf O O O O O O O O Hf O Hf O O O O O Hf O Hf O Hf O O O O O Hf Hf O O Hf Hf O O O O O Hf Hf O O O O Hf Hf O O O O Hf Hf O O O O Hf Hf O O Hf Hf O Hf Hf O O O Hf O O Ag Ag O Ag Sn Ag O O Sn Sn O O O O Sn O O", "tags": "000001011011011100101010101100101100001101100101011011011110000110100100221222121111112221212121122121112212111222111122122112111222222112212211111111111111111111", "positions_angstrom": [[2.89, 8.423, 5.857], [7.888, 6.806, 6.205], [8.286, 2.009, 7.183], [9.665, 8.575, 5.709], [4.387, 8.602, 5.281], [10.376, 0.421, 12.885], [6.776, 9.222, 8.738], [4.426, 3.849, 9.96], [1.415, 7.013, 12.423], [8.072, 8.752, 7.874], [10.022, 6.209, 16.004], [0.022, 6.035, 10.412], [1.938, 3.24, 6.924], [7.222, 10.436, 9.689], [6.808, 9.842, 14.523], [9.016, 5.875, 9.98], [1.843, 8.073, 8.398], [3.144, 2.26, 6.444], [6.952, 7.589, 11.075], [1.388, 6.0, 6.399], [5.81, 1.928, 10.545], [4.971, 0.527, 5.692], [0.124, 0.668, 11.287], [1.742, 9.541, 5.5], [8.275, 4.583, 13.407], [8.966, 5.626, 8.393], [8.399, 7.298, 10.458], [7.267, 4.783, 12.154], [0.643, 9.047, 7.857], [0.4, 2.81, 6.62], [10.108, 1.795, 10.228], [2.182, 4.626, 6.161], [2.588, 2.55, 11.144], [6.507, 6.278, 11.991], [7.006, 9.18, 5.446], [5.868, 2.868, 6.136], [1.496, 6.551, 7.93], [10.315, 5.756, 6.101], [3.673, 2.119, 15.314], [6.13, 8.095, 9.766], [8.16, 8.385, 6.28], [7.21, 1.129, 10.764], [8.516, 2.009, 10.502], [10.125, 0.452, 6.229], [8.85, 5.644, 6.77], [0.307, 3.238, 10.414], [0.329, 9.528, 6.319], [1.978, 7.851, 9.996], [4.987, 1.571, 8.195], [8.15, 4.745, 10.781], [10.154, 1.888, 13.562], [9.874, 1.693, 7.201], [6.045, 3.792, 12.444], [7.052, 0.795, 12.324], [2.157, 7.042, 5.421], [3.589, 9.12, 17.966], [7.483, 9.933, 13.097], [2.286, 5.147, 10.703], [6.92, 8.732, 12.182], [5.635, 9.435, 7.611], [4.702, 1.822, 6.603], [6.578, 3.609, 8.497], [3.113, 8.473, 7.474], [1.456, 6.554, 10.906], [1.046, 10.07, 13.64], [1.97, 3.516, 8.509], [1.884, 3.651, 10.14], [10.328, 1.296, 8.686], [8.047, 4.34, 6.306], [5.373, 2.81, 9.216], [7.188, 3.207, 7.028], [5.518, 9.542, 5.998], [3.546, 2.21, 21.891], [0.046, 0.74, 23.284], [1.822, 7.737, 18.21], [7.042, 2.21, 21.895], [5.291, 4.698, 23.661], [5.297, 7.139, 23.712], [5.236, 8.864, 19.999], [5.298, 9.947, 23.657], [0.095, 1.109, 17.898], [10.318, 4.746, 15.427], [8.808, 8.845, 20.079], [3.554, 10.384, 19.622], [3.758, 2.778, 13.805], [0.081, 4.897, 19.555], [0.043, 4.738, 21.704], [0.04, 7.461, 21.899], [0.051, 9.989, 21.7], [1.916, 8.494, 16.128], [1.798, 9.944, 23.655], [5.191, 7.748, 18.253], [3.543, 4.739, 21.705], [3.512, 5.078, 19.542], [0.044, 2.213, 21.898], [7.094, 4.784, 19.637], [8.809, 0.869, 19.708], [3.544, 7.459, 21.901], [8.792, 4.698, 23.659], [0.282, 6.415, 17.483], [7.048, 7.457, 21.892], [1.851, 2.398, 18.184], [8.897, 7.703, 18.333], [5.245, 7.926, 16.219], [1.798, 1.886, 23.707], [3.547, 0.74, 23.282], [5.288, 2.381, 18.266], [8.79, 7.142, 23.719], [7.114, 8.649, 18.157], [5.341, 0.907, 19.845], [8.831, 3.553, 20.039], [3.55, 9.984, 21.7], [7.044, 5.991, 23.288], [8.792, 3.328, 22.186], [5.31, 3.638, 20.041], [1.853, 8.882, 19.954], [8.781, 6.064, 19.453], [0.038, 3.609, 18.063], [7.043, 0.742, 23.286], [8.794, 8.578, 22.183], [3.531, 3.742, 18.155], [1.792, 4.694, 23.66], [8.798, 9.95, 23.652], [3.498, 6.571, 18.089], [8.81, 2.301, 18.158], [1.793, 8.575, 22.183], [7.001, 1.079, 17.983], [1.776, 0.957, 19.79], [10.494, 8.892, 18.119], [5.292, 1.891, 23.714], [5.293, 3.33, 22.186], [5.297, 8.576, 22.185], [1.788, 7.136, 23.713], [7.045, 9.987, 21.703], [0.039, 5.99, 23.289], [7.048, 10.255, 19.564], [3.579, 1.223, 18.098], [1.795, 3.328, 22.184], [3.541, 5.989, 23.291], [1.79, 3.656, 20.014], [8.792, 1.89, 23.713], [7.045, 4.735, 21.704], [0.073, 10.326, 19.577], [8.68, 2.321, 16.084], [9.095, 9.929, 13.069], [6.659, 1.288, 15.502], [5.363, 7.109, 13.857], [3.438, 8.26, 13.987], [7.612, 8.115, 15.4], [9.289, 3.344, 14.568], [0.8, 0.474, 15.825], [2.252, 2.399, 16.094], [8.504, 6.577, 16.556], [3.786, 9.18, 15.753], [1.452, 8.115, 14.05], [1.65, 6.184, 19.658], [7.088, 3.625, 18.06], [4.968, 2.583, 16.209], [5.608, 6.105, 19.332], [4.292, 3.099, 11.938], [10.34, 7.32, 14.871], [3.838, 0.493, 15.099]]}, "structure_after_r2SCAN": {"cell_angstrom": [10.5, 10.5, 29.0], "elements": "Si O O O O Si Si O O O Si O Si O O Si Si O Si Si O O O O O O O Si O O Si O O O O O O O Si O Si Si O O Si O Si O O O O Si O O O O Si O O O Si O O Si O O Si O O Si Si Si O Hf Hf O O O O O O O O Hf O Hf O O O O O Hf O Hf O Hf O O O O O Hf Hf O O Hf Hf O O O O O Hf Hf O O O O Hf Hf O O O O Hf Hf O O O O Hf Hf O O Hf Hf O Hf Hf O O O Hf O O Ag Ag O Ag Sn Ag O O Sn Sn O O O O Sn O O", "tags": "000001011011011100101010101100101100001101100101011011011110000110100100221222121111112221212121122121112212111222111122122112111222222112212211111111111111111111", "positions_angstrom": [[2.89, 8.423, 5.857], [7.888, 6.806, 6.205], [8.286, 2.009, 7.183], [9.665, 8.575, 5.709], [4.387, 8.602, 5.281], [10.444, 0.668, 12.904], [6.776, 9.222, 8.738], [4.457, 3.974, 9.847], [1.724, 7.018, 12.422], [8.072, 8.752, 7.874], [10.452, 6.593, 15.721], [0.112, 6.102, 10.442], [1.938, 3.24, 6.924], [7.2, 10.54, 9.569], [6.568, 10.043, 14.452], [9.114, 5.949, 9.958], [1.843, 8.073, 8.398], [3.144, 2.26, 6.444], [7.15, 7.73, 11.144], [1.388, 6.0, 6.399], [5.741, 1.986, 10.524], [4.971, 0.527, 5.692], [-0.099, 0.674, 11.27], [1.742, 9.541, 5.5], [8.389, 4.758, 13.389], [8.966, 5.626, 8.393], [8.513, 7.391, 10.379], [7.392, 4.908, 12.127], [0.643, 9.047, 7.857], [0.4, 2.81, 6.62], [10.036, 1.836, 10.196], [2.182, 4.626, 6.161], [2.699, 2.523, 11.034], [6.661, 6.418, 12.004], [7.006, 9.18, 5.446], [5.868, 2.868, 6.136], [1.496, 6.551, 7.93], [10.315, 5.756, 6.101], [3.96, 2.472, 15.112], [6.202, 8.226, 9.915], [8.16, 8.385, 6.28], [7.172, 1.208, 10.664], [8.446, 2.134, 10.382], [10.125, 0.452, 6.229], [8.85, 5.644, 6.77], [0.316, 3.233, 10.423], [0.329, 9.528, 6.319], [2.054, 7.854, 9.98], [4.987, 1.571, 8.195], [8.263, 4.834, 10.764], [10.536, 2.23, 13.346], [9.874, 1.693, 7.201], [6.154, 3.928, 12.313], [7.041, 0.847, 12.209], [2.157, 7.042, 5.421], [4.145, 9.553, 17.577], [7.527, 10.16, 13.171], [2.326, 5.104, 10.715], [7.424, 8.816, 12.283], [5.635, 9.435, 7.611], [4.702, 1.822, 6.603], [6.578, 3.609, 8.497], [3.113, 8.473, 7.474], [1.58, 6.557, 10.909], [1.187, 10.283, 13.434], [1.97, 3.516, 8.509], [1.89, 3.617, 10.132], [10.328, 1.296, 8.686], [8.047, 4.34, 6.306], [5.348, 2.844, 9.171], [7.188, 3.207, 7.028], [5.518, 9.542, 5.998], [4.029, 2.667, 21.55], [0.528, 1.196, 22.943], [2.325, 8.158, 17.838], [7.524, 2.666, 21.554], [5.774, 5.154, 23.32], [5.78, 7.595, 23.371], [5.732, 9.296, 19.661], [5.78, 10.403, 23.316], [0.546, 1.545, 17.622], [10.792, 5.176, 15.031], [9.278, 9.27, 19.713], [4.027, 10.79, 19.266], [3.851, 3.218, 13.649], [0.548, 5.37, 19.221], [0.526, 5.194, 21.363], [0.523, 7.918, 21.558], [0.534, 10.445, 21.359], [2.551, 8.767, 15.761], [2.281, 10.4, 23.314], [5.668, 8.155, 17.914], [4.026, 5.195, 21.364], [3.987, 5.506, 19.223], [0.527, 2.669, 21.557], [7.567, 5.231, 19.299], [9.262, 1.288, 19.411], [4.027, 7.915, 21.56], [9.275, 5.154, 23.318], [0.758, 6.816, 17.163], [7.531, 7.914, 21.552], [2.288, 2.829, 17.943], [9.365, 8.139, 17.975], [5.565, 8.011, 15.867], [2.281, 2.342, 23.366], [4.029, 1.196, 22.941], [5.736, 2.81, 17.953], [9.273, 7.598, 23.378], [7.581, 9.072, 17.745], [5.811, 1.341, 19.508], [9.288, 3.998, 19.708], [4.033, 10.44, 21.359], [7.527, 6.448, 22.947], [9.275, 3.784, 21.845], [5.783, 4.08, 19.71], [2.352, 9.316, 19.581], [9.251, 6.517, 19.122], [0.483, 4.056, 17.754], [7.526, 1.198, 22.946], [9.276, 9.034, 21.842], [4.007, 4.181, 17.832], [2.274, 5.15, 23.319], [9.281, 10.407, 23.311], [3.977, 6.991, 17.812], [9.27, 2.732, 17.904], [2.276, 9.031, 21.842], [7.464, 1.499, 17.663], [2.234, 1.373, 19.501], [10.976, 9.315, 17.75], [5.775, 2.347, 23.373], [5.776, 3.786, 21.845], [5.78, 9.032, 21.844], [2.271, 7.593, 23.372], [7.527, 10.444, 21.362], [0.522, 6.446, 22.948], [7.505, 10.672, 19.218], [4.018, 1.663, 17.808], [2.278, 3.784, 21.843], [4.024, 6.446, 22.95], [2.263, 4.112, 19.692], [9.275, 2.347, 23.372], [7.528, 5.192, 21.364], [0.543, 10.74, 19.242], [9.094, 2.691, 15.848], [9.082, 10.472, 13.509], [7.155, 1.628, 15.258], [5.272, 6.788, 13.83], [3.859, 8.643, 13.492], [7.697, 8.018, 14.943], [9.741, 3.701, 14.363], [1.332, 0.689, 15.644], [2.576, 2.813, 15.9], [8.94, 6.868, 16.305], [4.45, 9.526, 15.215], [1.881, 8.425, 13.815], [2.114, 6.632, 19.325], [7.531, 4.057, 17.733], [5.343, 2.89, 15.878], [6.092, 6.552, 19.025], [4.369, 3.277, 11.788], [10.71, 7.784, 14.669], [3.97, 0.853, 14.824]]}, "run_times": ["melt and quench of 2 cells with the learned potential PET-MAD, 64 runs (162 atoms): 2,588 to 4,811 s each on 4 vCPUs (AMD EPYC, Intel Xeon).", "r²SCAN relaxation, 127 runs (162 atoms): 123 to 1,212 s each on 16 vCPUs (AMD EPYC, Intel Xeon).", "HSE06 single point, 3 runs (162 atoms): 427 to 565 s each on 16 vCPUs (AMD EPYC)."]}